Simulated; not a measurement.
{"formula": "K2MnW3O12", "space_group": "R-3m", "property": "magnetic ordering temperature, exchange couplings and magnons", "method": {"name": "r²SCAN+U (U = 1.7 eV on Mn and 3 eV on W) fit to collinear orders' energies, with a classical Monte Carlo", "program": "The DFT code and UppASD 6.0.2", "known_error": "On oxides and fluorides with a U it was mostly too low, and came within a quarter of the measured ordering temperature for 7 of 9 in our first test but only 1 of 11 in a second, where it gave 0.1 to 2 times the measured one, and it was far too high for a ferromagnetic iodide."}, "notes": ["The couplings are from the energies of collinear orders, with the relaxed crystal held. 6 runs were made, in cells of up to 36 atoms. The k-meshes have 24 to 25 points.", "The Curie–Weiss temperature is much rougher than an ordering temperature, and can have the wrong sign where couplings compete.", "A coupling's neighbours are the number of such pairs that an atom of its first site has, on average.", "With the same couplings, quantum spins S would have mean-field and Curie–Weiss temperatures (S + 1)/S times as large as these classical ones.", "With a U the couplings and magnons may still be too strong. Classical spins order too low, which can hide that in the temperature.", "The values leave out spin–orbit coupling.", "The remaining notes are on the crystal's structure and ground state.", "In our tests on oxides, the gap in r²SCAN with a U missed measured ones by 0.5 eV on average, and was about as often too wide as too narrow.", "r²SCAN+U can choose the wrong magnetic order, or give one to a crystal that really has none."], "structure": {"cell": {"a": 7.234, "c": 17.139}, "sites": [["K", "6c", 0, 0, 0.3573], ["Mn", "3a", 0, 0, 0], ["W", "9d", 0.5, 0, 0.5], ["O", "18h", 0.1222, 0.8778, 0.9371], ["O", "18h", 0.124, 0.876, 0.1917]], "relaxed_in": "r²SCAN+U (U = 1.7 eV on Mn and 3 eV on W)", "starting_structure": "a calculated one from the Alexandria database"}, "values": {"curie_temperature_K": 9.8, "mean_field_temperature_K": 14, "curie_weiss_temperature_K": 14, "model_keeps_the_order": true, "magnon_bandwidth_meV": 4.9, "spin_wave_stiffness_meV_Å2": 16, "exchange_stiffness_pJ_per_m": 0.07, "mean_spins_with_what_they_induce_μB": {"Mn": 3.0}, "chief_couplings": [{"pair": "Mn–Mn", "distance_Å": 7.08, "neighbours": 6, "J_meV": 0.62}, {"pair": "Mn–Mn", "distance_Å": 7.23, "neighbours": 6, "J_meV": -0.02}]}, "ground_state": {"method": "r²SCAN+U", "program": "dft", "energy_above_hull_meV_per_atom": 32, "magnetic_order": "ferromagnetic"}, "notes_on_the_results": {"notes": ["They are fitted to E = −Σ J e·e over pairs of unit vectors, so a positive J favours parallel spins. There are 2 couplings, out to 7.2 Å, which take in those of longer bonds. The fit misses the energies by 0.01 meV per spin, where those energies span 3.7 meV per spin.", "All of one atom's couplings add up to: Mn +3.58 meV.", "In the model this order is stable against every small turn, so no spiral, canting or other order lies lower.", "The magnons are from linear spin-wave theory without anisotropy. Their stiffness is the geometric mean of three principal values that run from 9.7 to 40 meV Å²."]}, "run_times": {"this_property": ["r²SCAN+U single point, 4 runs (36 atoms, 24 k-points, spin-polarised): 11 to 21 s each on 16 vCPUs (Intel Xeon), summing to 71 s.", "r²SCAN+U single point, 2 runs (36 atoms, 25 k-points, spin-polarised): 30 to 39 s each on 4 vCPUs (Intel Xeon).", "UppASD, classical Heisenberg Monte Carlo temperature scan with the model's ground state and spin waves (1 spin and 6 couplings per cell, supercells of some thousands of spins): 17 s on 16 vCPUs (Intel Xeon).", "Together these used 28 vCPU-minutes."]}}